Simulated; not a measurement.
{"formula": "Zn3Ta2O8", "space_group": "C2/c", "property": "a calculation that gave no result", "of": {"calculation": "a search for hops corrected by DFT", "settings": {"ion": "Zn", "by": "vacancy", "directions": 1}}, "method": {"name": "a search for hops corrected by DFT, for the crystal as relaxed in r²SCAN", "program": "UPET 0.3.1, and the DFT code"}, "notes": ["The remaining notes are on the crystal's structure and ground state.", "In a wide-gap oxide of Ti, V, Nb, Ta, Mo or W, the gap in r²SCAN is typically 0 to 15% below the measured edge of absorption, by our tests."], "structure": {"cell": {"a": 8.866, "b": 8.41, "c": 9.504, "beta": 116.1}, "sites": [["Zn", "4e", 0, 0.2378, 0.25], ["Zn", "8f", 0.1579, 0.4778, 0.9954], ["Ta", "8f", 0.0813, 0.1424, 0.6272], ["O", "8f", 0.04, 0.1014, 0.1045], ["O", "8f", 0.0548, 0.3639, 0.5905], ["O", "8f", 0.15, 0.1345, 0.8552], ["O", "8f", 0.1968, 0.3767, 0.3547]], "relaxed_in": "r²SCAN", "starting_structure": "a calculated one from the Materials Project"}, "ground_state": {"method": "r²SCAN", "program": "dft", "energy_above_hull_meV_per_atom": 0, "magnetic_order": "none"}, "notes_on_the_results": {"notes": ["No barrier is given for Zn by vacancies, since one candidate hop's saddle wasn't reached or wasn't sought, and the learned potential's rough energy halfway along it leaves open that this hop gives a lower path. The search ran in the learned potential PET-MAD, in a supercell of 78 atoms that repeats every 8.9 Å, with the crystal's lattice held. The vacancy is made by removing Zn²⁺, against a uniform background charge. As the potential relaxes it in this supercell, without DFT, the vacancy is lowest at Zn2. It is 0.25 eV higher at Zn1; and 0.30 eV higher when split, with one Zn between two empty sites, Zn1 and Zn2, that lie 3.20 Å apart (that Zn has 4 O at 1.84 to 2.05 Å and 2 Zn at 2.71 to 3.16 Å). In r²SCAN, Zn2 is the lowest, and Zn1 is 0.23 eV higher. Energies are counted from the vacancy's lowest form, and the potential's values, in the same supercell, are in brackets. Those values, all of the potential's other figures below and the lengths of the hops come from structures that the potential relaxed and DFT didn't. The vacancy's hops calculated in r²SCAN are one from Zn1 to the split form on Zn1/Zn2, of 1.64 Å, with its saddle at 0.60 eV (0.59); one from Zn2 to Zn2, of 4.26 Å in the ac plane, at 0.61 eV (0.64); one from Zn2 to Zn1, of 3.66 Å, at 0.78 eV (0.76); one from Zn2 to Zn1, of 3.86 Å, at 1.01 eV (0.97). For the saddle at 1.01 eV, DFT's energy is that of a structure which the potential relaxed and DFT didn't. The potential's own energies, on structures that it relaxed and DFT didn't, give 0.76 eV in this supercell. Taken as they stand, DFT's give a path along [101] at 0.78 eV. That figure fails a check, so it may be far off, and doesn't count as a value. In the supercell the potential has 0.76 eV for the saddle that limits its own easiest path, and on the same structures, with no atom moved, a second potential, PET-OMat, has 0.82 eV."]}, "run_times": {"this_calculation": ["The learned potential PET-MAD, relaxations and nudged elastic bands for a vacancy's hops, then single points of the smaller cell in PET-OMat (77 atoms, at least 19 paths, minima and saddles relaxed again with 311 atoms): 38 min on 16 vCPUs (AMD EPYC).", "The learned potential PET-MAD, finite-difference Hessian to precondition DFT's steps, 6 runs (77 atoms): 54 to 73 s each on 4 vCPUs, summing to 6.6 min.", "r²SCAN single point, 11 runs (77 atoms, 1 k-point, charged cell): 17 to 23 s each on 4 vCPUs (AMD EPYC), summing to 3.8 min.", "Together these used 11 vCPU-hours."]}}